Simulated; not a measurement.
{"formula": "ReCO4N3H6", "space_group": "P-1", "property": "relaxed structure and formation energy", "method": {"name": "r²SCAN+rVV10", "program": "dft", "known_error": "On molecular and organic crystals with hydrogen in our tests, none with a Hubbard U, it put 14 formation energies 0.1 eV per atom below their measured enthalpies, and made volumes 5% too small, on average. Its competing phases and elements may have used any of our builds. Put on one zero, their energies agreed within 0.13 meV per atom in nine of ten, but about one magnetic run in fifty ended in another state."}, "notes": ["The values with spin–orbit coupling rest on a further run, with no atom moved. All the others leave it out.", "The hull is built from a list of measured and predicted phases of these elements, in the same method. Most of those were relaxed by a learned potential and then loosely by DFT, which in a few left the potential's cell as it was.", "In our tests the cohesive energies of 22 transition metals missed by 0.4 eV per atom on average, and a compound carries its elements' errors in proportion.", "The formation energy leaves out zero-point energy, which matters with so much hydrogen, and in our tests those of compounds rich in N–H bonds lay 0.06 to 0.19 eV per atom below their measured enthalpies.", "The cohesive energy is relative to free atoms, and not to free molecules.", "A label such as O1 counts that element's sites, in the structure's order.", "The formation energy is relative to hcp Re, graphite, O₂ molecules, N₂ molecules and H₂ molecules.", "Our list of phases has no other structure of this formula, so none was compared.", "In a crystal of molecules, the gap in r²SCAN+rVV10 was typically 35 to 45% narrower than by G₀W₀ in our tests."], "values": {"formation_energy_eV_per_atom": -0.856, "energy_above_hull_meV_per_atom": 21, "cohesive_energy_eV_per_atom": 4.56, "band_gap_eV": 3.99, "gap_is_direct": false, "least_direct_gap_eV": 4.01, "density_g_per_cm3": 3.47, "volume_Å3_per_atom": 9.9, "magnetic_order": "none", "formation_energy_with_spin_orbit_eV_per_atom": -0.851, "band_gap_with_spin_orbit_eV": 3.96, "least_direct_gap_with_spin_orbit_eV": 3.99, "dimensions_of_bonding": 0, "is_polar": false, "nearest_neighbours_Å": {"N–H": 1.01, "C–N": 1.33, "Re–O": 1.73}, "neighbours": {"Re": "4 O at 1.73 Å [ReO₄ tetrahedron]", "C": "3 N at 1.33 Å", "O1, O2, O3 and O4": "1 Re at 1.73 Å", "N1, N2 and N3": "2 H at 1.01 Å (120 to 121° apart) and 1 C at 1.33 Å", "H1, H2 and H3": "1 N at 1.01 Å, facing 1 O at 1.91 to 1.97 Å (N–H···O 148 to 158°)", "H4 and H5": "1 N at 1.01 Å, facing 1 O at 2.13 to 2.15 Å (N–H···O 135 to 144°)", "H6": "1 N at 1.01 Å, facing 1 O at 2.25 Å (N–H···O 137°)"}, "lowest_mixture_of_other_formulas": [{"formula": "NH4CH2O2N", "space_group": "Ibam", "share_of_atoms": 0.733, "formation_energy_eV_per_atom": -0.731, "structure_is_from": "the Materials Project"}, {"formula": "ReO2", "space_group": "Pbcn", "share_of_atoms": 0.2, "formation_energy_eV_per_atom": -1.69, "structure_is_from": "the Materials Project"}, {"formula": "N2", "space_group": "P4_2/mnm", "share_of_atoms": 0.067, "formation_energy_eV_per_atom": -0.047, "structure_is_from": "the Materials Project"}], "energy_above_that_mixture_meV_per_atom": 21}, "measured": ["Measured at 100 K: a = 4.966 Å, b = 7.719 Å, c = 8.442 Å, α = 75.31°, β = 88.71° and γ = 80.99° (Grigoriev et al., Acta Crystallographica E, 2007; COD 2214813). The relaxed volume is 3.9% smaller. In the measured cell, the relaxed fractional coordinates put every atom but H within 0.08 Å of its measured place, and every H within 0.22 Å. A measured place of H is often rough, above all where it was found with X-rays, which hardly see H and put it too near the atom that it is bonded to.", "Measured: volume 10.30 Å³/atom (100 K, diffraction)."], "structure": {"cell": {"a": 4.854, "b": 7.665, "c": 8.421, "alpha": 73.88, "beta": 88.98, "gamma": 80.75}, "sites": [["Re", "2i", 0.0039, 0.2564, 0.1825], ["C", "2i", 0.4508, 0.7528, 0.3225], ["O", "2i", 0.0655, 0.9649, 0.7351], ["O", "2i", 0.1242, 0.6595, 0.0195], ["O", "2i", 0.1394, 0.6067, 0.6946], ["O", "2i", 0.3617, 0.2455, 0.1845], ["N", "2i", 0.2729, 0.6337, 0.3553], ["N", "2i", 0.4509, 0.1921, 0.556], ["N", "2i", 0.467, 0.1816, 0.8314], ["H", "2i", 0.1764, 0.6088, 0.2603], ["H", "2i", 0.1912, 0.6043, 0.4694], ["H", "2i", 0.309, 0.1054, 0.5829], ["H", "2i", 0.3089, 0.1078, 0.8482], ["H", "2i", 0.4832, 0.7622, 0.0798], ["H", "2i", 0.4968, 0.7547, 0.5622]], "relaxed_in": "r²SCAN+rVV10", "before_relaxation": {"source": "a measured one from the Crystallography Open Database", "space_group": "P-1", "cell": {"a": 4.966, "b": 7.719, "c": 8.442, "alpha": 75.31, "beta": 88.71, "gamma": 80.99}, "sites": [["Re", "2i", 0.0002, 0.2524, 0.1859], ["C", "2i", 0.4529, 0.7507, 0.321], ["O", "2i", 0.0731, 0.9637, 0.7329], ["O", "2i", 0.1246, 0.6684, 0.0129], ["O", "2i", 0.1391, 0.6073, 0.6925], ["O", "2i", 0.3487, 0.2424, 0.1862], ["N", "2i", 0.273, 0.6373, 0.3513], ["N", "2i", 0.448, 0.1966, 0.5569], ["N", "2i", 0.461, 0.1881, 0.8302], ["H", "2i", 0.2073, 0.6023, 0.2706], ["H", "2i", 0.2191, 0.5969, 0.4521], ["H", "2i", 0.3283, 0.1212, 0.5769], ["H", "2i", 0.3413, 0.1127, 0.8486], ["H", "2i", 0.4762, 0.7771, 0.0881], ["H", "2i", 0.4979, 0.7629, 0.5438]]}}, "notes_on_the_results": {"notes": ["DFT reaches this structure both by itself and after a learned potential has taken the relaxation's first steps. No distortion of lower symmetry was looked for, except any that an order of spins or orbitals brings, so the crystal may be unstable against one.", "The strongest bonds, judged by their lengths, form separate CH₆N₃ and ReO₄ groups, and the shortest contact between those is O–H at 1.91 Å. Between atoms other than H it is O–N at 2.88 Å.", "No moments survive from a start with parallel spins.", "The band gap is indirect, from the zone-boundary point k = (0.5, 0.5, 0.5) to the zone-boundary point k = (0.5, 0, −0.5). The least direct gap lies at the zone-boundary point k = (0.5, 0.5, 0.5). Here k is in the reciprocal axes of the conventional cell."]}, "run_times": {"relaxation_and_ground_state": ["The learned potential PET-MAD, first guess at the structure, which DFT may not use (30 atoms): 17 s on 4 vCPUs (AMD EPYC).", "r²SCAN+rVV10 single point, 3 runs (30 atoms): from 5 s (24 k-points) to 12 s (36 k-points, spin-polarised) on 16 vCPUs (AMD EPYC), summing to 27 s.", "r²SCAN+rVV10 relaxation, 4 runs (30 atoms): from 12 s (24 k-points, 6 steps) to 19 s (140 k-points, 2 steps) on 16 vCPUs (AMD EPYC), summing to 65 s.", "r²SCAN+rVV10 single point with band energies, 2 runs (30 atoms, 36 k-points): 9 s (bands at 52 k-points) and 13 s (bands at 148 k-points) on 16 vCPUs (AMD EPYC).", "r²SCAN+rVV10+SOC single point with band energies (30 atoms, 24 k-points, bands at 14 k-points): 15 s on 16 vCPUs (AMD EPYC).", "Together these used 36 vCPU-minutes."]}}